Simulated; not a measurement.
{"material": "amorphous SiO₂/largely crystalline HfO₂ with an oxide layer of 75% Eu and 25% Pr", "family": "dipole layers between amorphous silica and largely crystalline hafnia", "design": {"dopant": "Eu", "codopant": "Pr", "share": 25}, "added_cations_1e14_per_cm2": {"Eu": 5.44, "Pr": 1.81}, "method": "Learned potentials made this structure. NEP89 quenched the two films, and PET-MAD relaxed them, and then, with every mass set to 25 u, melted the middle of the stack at 5000 K, held it at 3200 K for 4.5 ps, cooled it to 1400 K in 9 ps and then to 100 K, and relaxed it. r²SCAN in VASP at 420 eV (PAW, Γ point, dipole correction) then relaxed it for up to 12 steps, towards 0.12 eV/Å. Atoms tagged 0 stayed where the potentials put them, and those tagged 2 moved as one body. A threshold shift is the vacuum step of a blank, which is the same stack with a layer of HfO₂, less this stack's. The learned potential is poor for open 4f shells, so it melted Y in place of Eu, and only the DFT relaxation tells the two apart. There Eu is trivalent, with its 4f electrons held in the core, so their levels are left out of the gap. The learned potential is poor for open 4f shells, so it melted La in place of Pr, and only the DFT relaxation tells the two apart. There Pr is trivalent, with its 4f electrons held in the core, so their levels are left out of the gap. Our DFT code has no PAW file of Eu, Gd or Yb with 4f in the core, so VASP calculated these cells. The undoped ones are our DFT code's.", "check_against_measurements": "This method missed its check: for six elements, differences between mean shifts were 0.32 V off, where 0.25 was allowed and predicting no change gives 0.44. That supports a large change's direction, and not its size. The other quantities are unchecked. No measured shift was compared for Eu. No measured shift was compared for Pr.", "limits": "There is no silicon channel, gate metal or fixed charge, and the layer was put at the interface by hand. The potentials have no explicit long-range electrostatics. PET-MAD's energies favour large dipoles more than r²SCAN's do, so it probably exaggerates differences between layers. The slab's free faces can set its gap. The melt's height is fixed by an assumed volume for each oxide, which the added thickness mostly repeats.", "note": "This is one small glass. Its step scatters from glass to glass by 0.6 to 1.2 V, depending on the layer, so only the mean of many is a prediction. A state's shares are of its weight inside VASP's PAW spheres, and another division would give other shares.", "caution": "Some of these results are doubtful; see the notes after them.", "zero_of_the_shifts": "The blank only adds HfO₂ to HfO₂, which should shift nothing, yet its vacuum step lies 0.26 ± 0.05 V from that of the stack with no layer, for an unknown cause. So the zero of these shifts is unsure by about that much, and those from the blank were mostly more negative than the measured ones.", "threshold_shift_of_all_cells_V": {"mean": -0.383, "standard_error": 0.066, "cells": 128, "mean_from_the_stack_with_no_layer": -0.118}, "r2SCAN": {"vacuum_step_hafnia_less_silica_eV": -1.893, "slab_gap_eV": 4.217, "highest_filled_state_shares": {"O": 0.92, "Si": 0.0, "Hf": 0.01, "Pr": 0.03, "Eu": 0.04}, "lowest_empty_state_shares": {"O": 0.15, "Si": 0.0, "Hf": 0.76, "Pr": 0.0, "Eu": 0.08}, "threshold_shift_V": 0.748, "largest_force_left_eV_per_angstrom": 0.41, "dopants": {"Eu": {"effective_coordination_number": 5.1, "oxygen_bond_angstrom": 2.284, "share_of_its_oxygens_on_Si": 0.52, "share_of_its_oxygens_on_Hf": 0.52}, "Pr": {"effective_coordination_number": 5.66, "oxygen_bond_angstrom": 2.401, "share_of_its_oxygens_on_Si": 0.54, "share_of_its_oxygens_on_Hf": 0.38}}, "Si_O_Si_bridges": 40, "oxygens_on_one_Si": 16, "O_O_bonds": 0}, "structure_from_the_learned_potentials": {"cell_angstrom": [10.5, 10.5, 29.0], "elements": "O O O O O O O O O Si O O Si Si O Si Si Si O O O O O O O Si O O O O O Si O O O O O O O O O O Si Si Si O Si O O O Si O O O Si Si O O Si Si Si O Si O Si Si O O Si O Si Si O Hf O O Hf Hf Hf O O Hf Hf O O O O Hf O O O O Hf Hf Hf Hf Hf O O O O Hf Hf O O O Hf O Hf O O O Hf Hf O O Hf O O Hf O Hf O O O Hf Hf O O O O O O Hf O O O O O O O O O O Pr O O O Eu O O O O Eu O Eu Eu O O O O Eu Eu Pr", "tags": "01101110110101000101001000100111001000011100110111111101000100000100111121112212122111121122111111222112222212221121222222121221111122122212111111111111111111111111", "positions_angstrom": [[2.528, 2.356, 7.586], [2.557, 7.86, 10.856], [10.023, 7.954, 10.073], [9.384, 2.866, 5.313], [3.217, 3.997, 11.766], [1.135, 2.167, 9.87], [4.287, 1.084, 14.974], [5.701, 1.542, 7.971], [4.902, 2.169, 10.591], [2.416, 8.544, 9.419], [9.777, 0.232, 5.583], [0.687, 5.678, 11.518], [1.121, 2.605, 8.36], [5.242, 2.386, 14.776], [4.651, 5.591, 5.043], [5.046, 5.304, 8.198], [5.757, 1.38, 6.358], [10.132, 9.507, 9.505], [10.267, 6.33, 7.399], [7.162, 7.103, 18.625], [6.161, 8.542, 7.701], [0.676, 4.146, 8.203], [4.751, 9.418, 12.484], [8.3, 8.687, 6.031], [2.06, 7.514, 8.184], [2.782, 2.344, 5.967], [3.028, 1.537, 12.369], [6.246, 7.569, 5.258], [6.214, 5.723, 7.166], [8.774, 7.248, 14.524], [1.255, 9.717, 9.453], [9.979, 6.473, 10.754], [2.756, 3.814, 5.279], [6.211, 10.37, 5.884], [7.414, 2.045, 9.806], [10.495, 1.789, 7.518], [9.468, 9.701, 8.037], [2.093, 6.323, 5.874], [4.251, 1.66, 5.745], [3.898, 9.105, 8.977], [9.294, 0.066, 10.414], [6.127, 8.572, 10.333], [6.706, 8.83, 6.204], [8.045, 3.649, 5.9], [6.171, 9.307, 11.778], [5.22, 2.799, 13.199], [3.29, 5.213, 5.862], [9.016, 6.751, 12.089], [6.932, 0.228, 11.623], [4.854, 6.624, 9.136], [4.124, 2.668, 11.933], [5.631, 4.024, 9.012], [7.118, 8.447, 12.787], [9.945, 8.642, 16.968], [1.117, 7.121, 6.913], [8.85, 9.864, 16.741], [1.428, 1.684, 5.318], [7.371, 4.934, 5.071], [9.78, 4.975, 8.165], [8.128, 1.106, 10.947], [6.162, 5.963, 5.56], [6.855, 2.518, 5.923], [9.676, 9.382, 6.466], [8.59, 4.231, 7.339], [10.389, 1.69, 5.887], [5.263, 8.226, 9.01], [3.717, 4.89, 7.392], [0.492, 8.458, 6.221], [8.589, 7.979, 13.102], [9.325, 5.434, 9.669], [5.901, 2.442, 9.326], [0.009, 10.116, 14.165], [3.555, 9.059, 23.957], [3.429, 4.138, 17.486], [3.691, 9.2, 16.334], [1.888, 2.955, 16.773], [1.806, 2.658, 23.526], [1.807, 7.907, 23.524], [5.183, 5.662, 15.216], [7.058, 6.618, 23.893], [9.124, 2.895, 16.515], [3.555, 5.243, 22.426], [5.306, 7.906, 23.525], [0.051, 5.615, 16.159], [7.166, 2.439, 18.891], [9.575, 8.033, 19.721], [7.072, 5.255, 20.401], [0.06, 10.493, 22.426], [9.341, 0.059, 15.332], [4.592, 3.559, 15.745], [0.054, 3.809, 23.95], [5.305, 9.373, 22.137], [0.158, 3.978, 17.327], [5.306, 1.232, 19.72], [5.461, 6.125, 19.518], [0.212, 9.282, 18.821], [7.349, 3.602, 17.156], [5.912, 7.33, 15.995], [0.057, 6.619, 23.893], [3.558, 1.369, 23.899], [1.807, 4.122, 22.135], [5.385, 8.758, 17.311], [1.782, 1.542, 19.779], [8.809, 9.377, 22.133], [1.808, 1.396, 21.945], [8.81, 6.648, 21.939], [8.806, 2.656, 23.519], [0.057, 9.06, 23.951], [8.762, 1.448, 19.727], [7.054, 3.807, 23.946], [5.303, 1.394, 21.939], [7.058, 1.367, 23.89], [8.697, 6.269, 19.781], [1.812, 6.324, 19.83], [5.306, 6.645, 21.941], [0.078, 0.229, 20.32], [5.305, 2.657, 23.52], [8.806, 4.126, 22.132], [8.812, 1.397, 21.937], [0.056, 5.242, 22.424], [1.809, 6.644, 21.941], [7.057, 10.491, 22.424], [7.391, 9.265, 16.706], [3.556, 3.81, 23.952], [1.67, 7.917, 18.692], [7.055, 5.242, 22.424], [3.556, 10.492, 22.43], [0.058, 5.474, 20.297], [5.416, 4.649, 18.119], [7.107, 5.006, 15.741], [3.59, 5.464, 20.245], [3.55, 0.393, 20.347], [1.809, 9.371, 22.133], [8.808, 7.909, 23.521], [9.143, 0.236, 18.101], [3.556, 6.618, 23.896], [0.057, 1.368, 23.896], [5.304, 4.124, 22.13], [4.578, 7.719, 18.752], [7.057, 9.058, 23.95], [8.74, 4.96, 18.079], [10.195, 3.721, 13.781], [1.775, 5.032, 18.291], [3.52, 5.832, 16.362], [1.881, 7.462, 16.129], [4.729, 6.053, 13.44], [1.377, 9.488, 14.734], [6.76, 2.268, 15.39], [8.097, 6.845, 16.556], [9.716, 9.162, 13.105], [5.166, 0.248, 18.01], [0.346, 1.048, 13.568], [1.632, 0.284, 18.264], [3.272, 0.799, 16.942], [0.027, 2.623, 19.228], [8.867, 2.185, 14.275], [2.975, 6.198, 12.142], [1.832, 6.662, 13.972], [8.779, 2.048, 12.072], [3.574, 2.426, 18.82], [7.068, 0.314, 20.298], [3.213, 10.276, 13.527], [10.395, 5.77, 13.86], [0.883, 2.797, 11.92]]}, "structure_after_r2SCAN": {"cell_angstrom": [10.5, 10.5, 29.0], "elements": "O O O O O O O O O Si O O Si Si O Si Si Si O O O O O O O Si O O O O O Si O O O O O O O O O O Si Si Si O Si O O O Si O O O Si Si O O Si Si Si O Si O Si Si O O Si O Si Si O Hf O O Hf Hf Hf O O Hf Hf O O O O Hf O O O O Hf Hf Hf Hf Hf O O O O Hf Hf O O O Hf O Hf O O O Hf Hf O O Hf O O Hf O Hf O O O Hf Hf O O O O O O Hf O O O O O O O O O O Pr O O O Eu O O O O Eu O Eu Eu O O O O Eu Eu Pr", "tags": "01101110110101000101001000100111001000011100110111111101000100000100111121112212122111121122111111222112222212221121222222121221111122122212111111111111111111111111", "positions_angstrom": [[2.528, 2.356, 7.586], [2.539, 7.99, 10.955], [10.007, 7.951, 10.068], [9.384, 2.866, 5.313], [3.09, 3.772, 11.799], [1.101, 2.157, 9.859], [4.097, 0.648, 14.703], [5.701, 1.542, 7.971], [4.879, 2.099, 10.526], [2.421, 8.546, 9.432], [9.777, 0.232, 5.583], [0.636, 5.658, 11.424], [1.121, 2.605, 8.36], [5.059, 1.95, 14.667], [4.651, 5.591, 5.043], [5.046, 5.304, 8.198], [5.757, 1.38, 6.358], [10.133, 9.495, 9.492], [10.267, 6.33, 7.399], [6.953, 6.744, 18.552], [6.161, 8.542, 7.701], [0.676, 4.146, 8.203], [4.837, 9.381, 12.35], [8.3, 8.687, 6.031], [2.06, 7.514, 8.184], [2.782, 2.344, 5.967], [2.949, 1.267, 12.173], [6.246, 7.569, 5.258], [6.214, 5.723, 7.166], [8.57, 6.921, 14.413], [1.254, 9.709, 9.438], [9.91, 6.446, 10.694], [2.756, 3.814, 5.279], [6.211, 10.37, 5.884], [7.419, 2.065, 9.74], [10.495, 1.789, 7.518], [9.468, 9.701, 8.037], [2.093, 6.323, 5.874], [4.251, 1.66, 5.745], [3.918, 9.083, 9.023], [9.314, 0.062, 10.401], [6.257, 8.609, 10.274], [6.706, 8.83, 6.204], [8.045, 3.649, 5.9], [6.282, 9.353, 11.715], [5.11, 2.531, 13.136], [3.29, 5.213, 5.862], [8.873, 6.626, 11.963], [7.006, 0.304, 11.627], [4.871, 6.624, 9.16], [4.036, 2.454, 11.864], [5.611, 4.027, 9.025], [7.215, 8.543, 12.763], [9.819, 8.312, 16.804], [1.117, 7.121, 6.913], [8.693, 9.51, 16.612], [1.428, 1.684, 5.318], [7.371, 4.934, 5.071], [9.78, 4.975, 8.165], [8.172, 1.155, 10.859], [6.162, 5.963, 5.56], [6.855, 2.518, 5.923], [9.676, 9.382, 6.466], [8.59, 4.231, 7.339], [10.389, 1.69, 5.887], [5.302, 8.226, 9.022], [3.717, 4.89, 7.392], [0.492, 8.458, 6.221], [8.556, 7.787, 13.07], [9.238, 5.432, 9.619], [5.891, 2.443, 9.303], [-0.022, 9.874, 14.227], [3.364, 8.645, 23.788], [3.221, 3.704, 17.34], [3.631, 8.673, 16.267], [1.658, 2.591, 16.604], [1.615, 2.244, 23.358], [1.615, 7.493, 23.355], [5.022, 5.263, 15.153], [6.866, 6.204, 23.724], [8.939, 2.542, 16.414], [3.364, 4.829, 22.257], [5.115, 7.492, 23.356], [-0.108, 5.341, 16.094], [6.988, 2.037, 18.754], [9.389, 7.609, 19.533], [6.879, 4.837, 20.248], [-0.132, 10.08, 22.257], [9.2, -0.208, 15.247], [4.375, 3.096, 15.652], [-0.138, 3.395, 23.781], [5.113, 8.96, 21.968], [-0.021, 3.629, 17.17], [5.106, 0.82, 19.551], [5.261, 5.72, 19.4], [0.032, 8.882, 18.684], [7.154, 3.193, 17.042], [5.754, 6.869, 15.993], [-0.134, 6.206, 23.724], [3.366, 0.955, 23.73], [1.615, 3.709, 21.966], [5.297, 8.325, 17.29], [1.607, 1.129, 19.607], [8.617, 8.964, 21.964], [1.617, 0.982, 21.776], [8.618, 6.234, 21.77], [8.615, 2.242, 23.35], [-0.134, 8.647, 23.782], [8.582, 1.06, 19.584], [6.862, 3.393, 23.777], [5.111, 0.981, 21.77], [6.866, 0.954, 23.721], [8.504, 5.862, 19.651], [1.618, 5.906, 19.68], [5.115, 6.232, 21.772], [-0.118, -0.19, 20.176], [5.113, 2.243, 23.351], [8.614, 3.712, 21.963], [8.62, 0.984, 21.768], [-0.136, 4.828, 22.256], [1.617, 6.231, 21.772], [6.865, 10.077, 22.255], [7.247, 8.881, 16.561], [3.365, 3.396, 23.783], [1.477, 7.504, 18.564], [6.864, 4.829, 22.255], [3.365, 10.078, 22.261], [-0.135, 5.068, 20.158], [5.222, 4.262, 17.969], [6.931, 4.565, 15.601], [3.394, 5.05, 20.106], [3.362, -0.012, 20.197], [1.618, 8.957, 21.964], [8.616, 7.496, 23.352], [8.961, -0.148, 17.985], [3.364, 6.204, 23.727], [-0.135, 0.954, 23.727], [5.112, 3.71, 21.961], [4.396, 7.343, 18.719], [6.865, 8.645, 23.781], [8.552, 4.573, 17.964], [10.224, 3.451, 13.872], [1.584, 4.599, 18.178], [3.316, 5.4, 16.228], [1.808, 7.166, 16.086], [4.697, 5.792, 13.38], [1.368, 9.443, 14.94], [6.562, 1.839, 15.323], [7.992, 6.436, 16.467], [9.886, 8.745, 13.207], [4.986, -0.175, 17.873], [0.217, 0.728, 13.419], [1.439, -0.15, 18.135], [3.039, 0.282, 16.659], [-0.153, 2.198, 19.086], [8.701, 1.948, 14.151], [2.959, 6.04, 12.054], [1.785, 6.542, 13.876], [8.868, 2.145, 11.909], [3.364, 2.014, 18.668], [6.872, -0.077, 20.146], [2.976, 9.815, 13.068], [10.325, 5.554, 13.753], [0.875, 2.538, 11.978]]}, "notes_on_the_results": {"known_limit": "Where our DFT code holds a lanthanide's 4f shell in the core, it uses pslibrary's PAW files with an added f projector. That projector was set by agreement with VASP, so a repeat in VASP isn't wholly independent. "}, "run_times": ["melt and quench of 2 cells with the learned potential PET-MAD, 64 runs (164 atoms): 2,054 to 5,279 s each on 4 vCPUs (AMD EPYC, Intel Xeon).", "r²SCAN relaxation in VASP, 128 runs (164 atoms): 1,186 to 5,922 s each on 16 vCPUs (AMD EPYC, Intel Xeon).", "HSE06 single point in VASP, 4 runs (164 atoms): 1,214 to 2,394 s each on 16 vCPUs (AMD EPYC)."]}